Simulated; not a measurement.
{"formula": "ScNi2Pt", "space_group": "P4/mmm", "property": "magnetocrystalline anisotropy and orbital moments", "method": {"name": "r²SCAN with spin–orbit coupling, in the projected form, by second variation, summed by tetrahedra, without the spins' canting", "program": "dft", "known_error": "On 20 ferromagnetic metals in our tests, given their measured structures and orders, it had the measured easy direction for 16 and the anisotropy constant within a factor of two for 10, but another order can reverse its sign. r²SCAN has no unique form for spins that can tilt. On 60 random magnets with small cells, in the DFT code but with smearing, older PAW data and coarser k-meshes, the spin–orbit part in its multicollinear form, which we trust less, differed from the projected form's by a median of 21%, and had the other sign for 6."}, "notes": ["With so heavy an element, second variation can be a third off a self-consistent result.", "The anisotropy is for 0 K, and includes the dipolar energy. We haven't tested the orbital moments against measurements.", "The remaining notes are on the crystal's structure and ground state.", "r²SCAN can give a metal moments that are too large, or that the real one lacks, and can choose the wrong order."], "structure": {"cell": {"a": 3.801, "c": 3.769}, "sites": [["Sc", "1a", 0, 0, 0], ["Ni", "2e", 0, 0.5, 0.5], ["Pt", "1c", 0.5, 0.5, 0]], "relaxed_in": "r²SCAN", "starting_structure": "a calculated one from the Alexandria database"}, "values": {"anisotropy_constant_MJ_per_m3": -1.82, "anisotropy_energy_meV_per_magnetic_atom": -0.31, "easy_plane_at_right_angles_to": "c", "direction_is_clear_of_the_k_point_error": true, "spin_magnetisation_T": 0.14, "orbital_moments_μB": {"spins along c": {"Ni": 0.029, "Pt": 0.024}, "spins along a": {"Ni": 0.013, "Pt": 0.037}}}, "ground_state": {"method": "r²SCAN", "program": "dft", "energy_above_hull_meV_per_atom": 0, "magnetic_order": "ferromagnetic"}, "notes_on_the_results": {"notes": ["Spin–orbit coupling is added to the collinear state by second variation. In r²SCAN the spin moments within atomic spheres are Sc −0.09, Ni 0.42, Pt 0.09 μB.", "The spins lie in the plane at right angles to c. Along c they cost 0.310 meV per magnetic atom more, so K = −1.82 MJ/m³, to within about 0.05 from the k-points and how they are summed.", "In meV per magnetic atom, the energy along a less that along c is made of −0.304 from spin–orbit coupling in second variation with smearing, −0.004 from removing the smearing and −0.001 from the dipolar fields between the atoms (without a sample's shape). Half the change in each element's spin–orbit energy is Sc +0.006, Ni +0.076, Pt −0.334. That splits what two elements cause together equally between them, and would add up to the first part if second order were exact.", "Orbital moments are means over a site's atoms, projected on orthogonalised (Löwdin) atomic orbitals, in second variation, and positive where parallel to the atom's spin.", "The anisotropy field 2|K|/M would be 31.6 T, but no field, magnetic hardness or energy product is given as a value where μ₀M is under 0.2 T.", "The dipolar part is summed over the spin density of the run without spin–orbit coupling. It leaves out each atom's field on itself, taking an atom to be all the points that lie nearest to it.", "In its projected form, r²SCAN sees the spin density only along the direction that is being tested, so a tilt of the spins away from that direction has no exchange field. Symmetry lets the spins cant when they lie along some of these directions. The projected form leaves out the energy of that canting, which can exceed the whole anisotropy, and reverse its sign.", "The finest k-mesh has 5,488 points. The directions' energies are summed on it by tetrahedra, which have no smearing but converge more slowly with the k-mesh. The density, the spin and orbital moments and the elements' shares have a Gaussian smearing of 0.1 eV. The PAW data and the cutoff, of 627 eV, are the defaults of the DFT code."]}, "run_times": {"this_property": ["r²SCAN single point (4 atoms, 686 k-points, spin-polarised): 12 s on 4 vCPUs (Intel Xeon).", "NumPy and SciPy, dipolar sum over the spin density: 2 s on 4 vCPUs (Intel Xeon).", "r²SCAN single point with force-theorem magnetic anisotropy, continued from the converged state (4 atoms, 686 k-points, 5,488-point k-mesh for the non-self-consistent bands, spin-polarised): 84 s on 4 vCPUs (Intel Xeon).", "Together these used 6.5 vCPU-minutes."]}}